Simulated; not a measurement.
{"material": "A free film of monoclinic (P2₁/c) ZrO2 with (010) faces, 6 layers of cations thick, at -1.5% biaxial strain, bare", "series": ["A free film of monoclinic (P2₁/c) ZrO2 with (010) faces, 6 layers of cations thick, bare. What changes is the strain.", "A free film of ZrO2 with faces that come from the fluorite cube's {100}, 6 layers of cations thick, at -1.5% biaxial strain, bare. What changes is the phase and its face.", "A free film of a compound in the phase monoclinic (P2₁/c) with (010) faces, 6 layers of cations thick, at -1.5% biaxial strain, bare. What changes is the compound."], "method": "Plane-wave PAW DFT in VASP 6.6.1, with static nuclei and a 600 eV cutoff, on a neutral periodic film of Zr12O24 with 14 Å of vacuum and a dipole correction. It was cut from the crystal's r²SCAN+rVV10 structure (indexed on a cell of 5.130, 5.234 and 5.291 Å at 90.0°, 99.1° and 90.0°), with a face of 5.053 × 5.212 Å at 80.9°. Energies are on a 2×2 k-mesh that is shifted off Γ. Levels are on a 2×2 one with Γ, which can miss a band's edge, and so are HSE06's energies, as differences from r²SCAN+rVV10's. One-shot HSE06 is HSE06's energy and levels on r²SCAN+rVV10's orbitals, without self-consistency. There is no vibrational energy, substrate or electrode. The learned potential PET-MAD, with an electrostatic term of ours, relaxed 203 arrangements of a face on 1 cut between the layers of cations, with the inside held, and then 10 whole films. It also relaxed 15 starts made from the forms that like films take at another thickness or strain, in a smaller cell or in a like compound. With steps from PET-MAD, r²SCAN+rVV10 relaxed 1 structure. No larger cell was searched, and no other phase unless this film or a like one fell into it. Every atom was free, with no symmetry. The other functionals' values are single points on that structure and on its crystal's. By our own marks, a film keeps its phase if at most a twentieth of its middle layers' bonds break, as few are new, and as vectors they lie within 0.42 Å of the crystal's on average. A bond that moves by over 1.2 Å counts as broken.", "known_errors": ["r²SCAN+rVV10's bare surface energies, as means over Wulff shapes, against 17 measured on oxides, nearly all by calorimetry on powders: 28% off on average (our mark is 25%), and 7 are too large in size; the changes between them are 79% off (mark 50%), and 37 of 49 go the right way. This missed our marks. The measurements disagree too: monoclinic ZrO2 has 3.45 J/m² by its heat of solution (Radha et al., 2009), and 1.93 by that of adsorbing water (Drazin and Castro, 2015).", "r²SCAN+rVV10's shifts of the outer atoms, against 18 from diffraction on TiO2, Al2O3, MgO and ZnO: 64% off on average (our mark is 40%), and 12 are too large in size; 16 of 18 have the right sign. This missed our marks.", "The crystals' ionisation energies in HSE06, one-shot or self-consistent, against 9 from photoemission on oxides and GaN: 7% off on average (our mark is 10%), and 3 are too large in size; the changes between them are 71% off (mark 50%), and 24 of 27 go the right way. This missed our marks.", "A search with twice the effort, from another seed, found a lower form, by over 0.02 J/m², in 0 of 40 bare films that keep their phase. The largest gain was 0.00 J/m², or 0% of their mean surface energy.", "The records give the forms so found, but a film with no such start may have missed as much.", "In PBEsol, Quantum ESPRESSO's energies for each area differ from VASP's by 1.1% on average, in 82 of our bare films.", "On average over the 319 of our bare ZrO2 films that had both, one-shot HSE06 differs from self-consistent HSE06 by 0.2% in the energy for each area, +0.05 eV (+0.6%) in the ionisation energy and +0.12 eV (+2.4%) in the gap."], "thickness_at_the_crystal's_density_nm": 1.59, "r²SCAN+rVV10_phase": "Of the 42 bonds that its middle has as cut, it has broken 2, and it has made 0 new. As vectors they lie 0.27 Å from the crystal's. The coordination there is 6.6. So it keeps its phase.", "energies": {"about": "The film's energy over that of its crystal under the same strain, for the area of its two faces, so it's their mean.", "surface_energy_J_per_m2": {"r²SCAN+rVV10": 1.598, "r²SCAN": 1.371, "PBEsol": 1.305, "LDA": 1.547, "one-shot HSE06": 1.249, "HSE06": 1.249, "spread_as_percent_of_the_main_value": 22}, "the_compound's_usual_phase": "monoclinic (P2₁/c)", "the_film's_energy_over_that_phase's_crystal_meV_per_cation": {"r²SCAN+rVV10": 443.4, "r²SCAN": 389.3, "PBEsol": 362.0, "LDA": 414.6, "one-shot HSE06": 354.7, "HSE06": 355.2}, "its_own_crystal's_part_of_that_meV_per_cation": {"r²SCAN+rVV10": 11.2, "r²SCAN": 18.6, "PBEsol": 9.0, "LDA": -3.7, "one-shot HSE06": 17.0, "HSE06": 17.3}}, "r²SCAN+rVV10_stress": {"about": "The film's stress beyond its crystal's, as the mean of its two faces. It's positive where a face would shrink, and x is along the cell's first axis.", "surface_stress_N_per_m": {"xx": -0.53, "yy": 2.16, "xy": 0.47}, "the_crystal's_own_GPa": {"xx": -3.93, "yy": -3.21, "xy": 1.34}}, "levels_eV": {"the_top's_vacuum_over_the_bottom's": {"r²SCAN+rVV10": 0.0, "r²SCAN": 0.0, "PBEsol": 0.0, "LDA": 0.0, "HSE06": 0.0}, "about_the_edges": "Against the vacuum beside each face. The film's own edges are its last filled and first empty levels, wherever in the film they lie. The crystal's edges are those of the bulk, placed by the mean potential at the middle layers' cations, so they leave out surface states and confinement.", "the_film's_own_edges": {"r²SCAN+rVV10": {"top": {"ionisation_energy": 8.27, "electron_affinity": 4.25}, "bottom": {"ionisation_energy": 8.27, "electron_affinity": 4.25}, "gap": 4.02}, "one-shot HSE06": {"top": {"ionisation_energy": 9.01, "electron_affinity": 3.79}, "bottom": {"ionisation_energy": 9.01, "electron_affinity": 3.79}, "gap": 5.22}, "HSE06": {"top": {"ionisation_energy": 9.04, "electron_affinity": 3.89}, "bottom": {"ionisation_energy": 9.04, "electron_affinity": 3.89}, "gap": 5.14}}, "the_crystal's_edges": {"r²SCAN+rVV10": {"top": {"ionisation_energy": 8.25, "electron_affinity": 3.97}, "bottom": {"ionisation_energy": 8.25, "electron_affinity": 3.97}, "gap": 4.28}, "one-shot HSE06": {"top": {"ionisation_energy": 8.99, "electron_affinity": 3.53}, "bottom": {"ionisation_energy": 8.99, "electron_affinity": 3.53}, "gap": 5.46}, "HSE06": {"top": {"ionisation_energy": 9.01, "electron_affinity": 3.64}, "bottom": {"ionisation_energy": 9.01, "electron_affinity": 3.64}, "gap": 5.37}}}, "r²SCAN+rVV10_structure": {"about": "Coordinations are Hoppe's effective ones, with their weighted bond lengths. An anion's charge is Bader's, with its hydrogens'. A face's anions are those down to 1.2 Å under its outer layer of cations.", "space_group_within_0.05_A": "Pc", "its_cut_leaves_two_like_faces": true, "the_crystal": {"coordination": 6.8, "bond_A": 2.139, "bader_charge_e": 2.67, "anions": ["4 O on 3 cations at 2.10 Å, -1.31 e", "4 O on 4 cations at 2.19 Å, -1.36 e"]}, "layers_of_cations_from_the_top": {"coordination": [5.2, 6.4, 6.6, 6.6, 6.4, 5.2], "bond_A": [2.078, 2.133, 2.128, 2.128, 2.133, 2.078], "bader_charge_e": [2.62, 2.66, 2.66, 2.66, 2.66, 2.62]}, "spacings_between_them_A": [2.444, 2.698, 2.629, 2.699, 2.444], "their_changes_from_the_crystal's_percent": [-7.6, 2.0, -0.6, 2.0, -7.6], "each_face's_anions_and_any_foreign_ones_inside": {"top": ["2 O on 2 cations at 1.98 Å, -1.24 e", "2 O on 4 cations at 2.22 Å, -1.38 e"], "bottom": ["2 O on 2 cations at 1.98 Å, -1.24 e", "2 O on 4 cations at 2.22 Å, -1.38 e"]}, "cell_A": [[5.053, 0.0, 0.0], [0.827, 5.146, 0.0], [0.0, 0.0, 29.1]], "fractional_positions": {"O": "0.4955 0.5122 0.7588; 0.9965 0.0078 0.7585; 0.9957 0.5129 0.6945; 0.4963 0.0071 0.6926; 0.5036 0.5030 0.6684; 0.9910 0.0281 0.6662; 0.0918 0.6227 0.6067; 0.5358 0.0293 0.5977; 0.5982 0.5401 0.5817; 0.0597 0.1553 0.5774; 0.9248 0.8432 0.5174; 0.4383 0.0389 0.5024; 0.4383 0.5389 0.4976; 0.9248 0.3432 0.4826; 0.0596 0.6552 0.4226; 0.5981 0.0401 0.4183; 0.5357 0.5293 0.4023; 0.0916 0.1228 0.3934; 0.9907 0.5281 0.3338; 0.5033 0.0030 0.3316; 0.4959 0.5071 0.3074; 0.9954 0.0128 0.3055; 0.9958 0.5076 0.2415; 0.4949 0.0121 0.2412", "Zr": "0.7456 0.2589 0.7220; 0.2473 0.7602 0.7218; 0.7429 0.7482 0.6389; 0.2417 0.2667 0.6369; 0.2801 0.8029 0.5528; 0.7229 0.2361 0.5376; 0.7228 0.7361 0.4624; 0.2801 0.3029 0.4472; 0.2415 0.7667 0.3631; 0.7428 0.2482 0.3610; 0.2469 0.2602 0.2782; 0.7452 0.7589 0.2780"}}, "run_times": ["a crystal's r²SCAN+rVV10 relaxation in VASP, with steps from PET-MAD, 11 runs (12 to 24 atoms): 274 to 1,537 s each on 16 vCPUs (AMD EPYC, Intel Xeon).", "a search of the faces with the learned potential PET-MAD, 2 runs (36 atoms): 88 to 110 s each on 16 vCPUs (Intel Xeon).", "a film's r²SCAN+rVV10 relaxation in VASP, with steps from PET-MAD (36 atoms): 718 s on 16 vCPUs (Intel Xeon).", "relaxations with the learned potential PET-MAD, 2 runs (36 atoms): 30 to 39 s each on 8 vCPUs (AMD EPYC, Intel Xeon).", "a film's single points in VASP, in r²SCAN+rVV10, r²SCAN, PBEsol and the LDA, with Bader's charges by critic2 (36 atoms): 555 s on 16 vCPUs (Intel Xeon).", "a film's one-shot HSE06 single point in VASP, after one in r²SCAN+rVV10 (36 atoms): 336 s on 16 vCPUs (AMD EPYC).", "a film's HSE06 single point in VASP, after one in r²SCAN+rVV10 (36 atoms): 1,742 s on 32 vCPUs (AMD EPYC).", "a crystal's single points in VASP, in r²SCAN+rVV10, r²SCAN, PBEsol and the LDA, with Bader's charges by critic2, 2 runs (12 atoms): 168 to 173 s each on 8 vCPUs (AMD EPYC, Intel Xeon).", "a crystal's one-shot HSE06 single point in VASP, after one in r²SCAN+rVV10, 3 runs (12 atoms): 112 to 197 s each on 8 vCPUs (AMD EPYC).", "a crystal's HSE06 single point in VASP, after one in r²SCAN+rVV10, 2 runs (12 atoms): 726 to 1,066 s each on 16 vCPUs (AMD EPYC).", "a crystal's single points in VASP, in r²SCAN+rVV10, r²SCAN, PBEsol and the LDA, with Bader's charges by critic2 (12 atoms): 179 s on 16 vCPUs (AMD EPYC).", "a crystal's HSE06 single point in VASP, after one in r²SCAN+rVV10 (12 atoms): 1,148 s on 32 vCPUs (AMD EPYC).", "a crystal's r²SCAN+rVV10 relaxation in VASP, with steps from PET-MAD, 2 runs (12 atoms): 330 to 446 s each on 8 vCPUs (Intel Xeon)."]}